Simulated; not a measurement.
{"formula": "K2SnCl4·H2O", "space_group": "Pnma", "property": "Mössbauer parameters", "of": {"nucleus": "119Sn"}, "method": {"name": "r²SCAN", "program": "dft", "known_error": "In our tests its isomer shifts missed 27 measured ones by 0.12 mm/s on average, and its splittings were typically a quarter off, and too large for tin(II)."}, "notes": ["The parameters are for atoms at rest. Velocities are for the γ ray of 23.87 keV. The splitting has the sign of eQVzz, for the excited level's tabulated quadrupole moment Q of −132 mb (Stone, IAEA, INDC(NDS)-0833, 2021).", "The isomer shift is against CaSnO₃ or SnO₂, from the density at the nucleus by a straight line that is fitted to the measured shifts of 27 sites. How well it ranks similar crystals hasn't been tested.", "Spin–orbit coupling is left out, which can move the gradients at and beside Sn. In our tests it moved some heavy elements' by next to nothing, and Bi's in Bi₂Se₃ by over half.", "The remaining notes are on the crystal's structure and ground state.", "The gap in r²SCAN is typically 20 to 30% too narrow, by our tests."], "values": {"sites": {"Sn": {"isomer_shift_mm_per_s": 3.78, "quadrupole_splitting_mm_per_s": 1.08, "Vzz_1e21_V_per_m2": -13.0, "asymmetry": 0.04, "Vzz_axis": "at 51° to its shortest bond (to Cl)"}}}, "structure": {"cell": {"a": 11.996, "b": 9.142, "c": 8.309}, "sites": [["K", "8d", 0.1856, 0.0189, 0.1411], ["Sn", "4c", 0.012, 0.25, 0.4923], ["O", "4c", 0.0434, 0.25, 0.0568], ["H", "4c", 0.0482, 0.25, 0.9405], ["H", "4c", 0.4639, 0.25, 0.4201], ["Cl", "4c", 0.27, 0.25, 0.4088], ["Cl", "4c", 0.3068, 0.25, 0.9024], ["Cl", "8d", 0.0564, 0.0544, 0.7062]], "relaxed_in": "r²SCAN", "starting_structure": "a measured one from the Crystallography Open Database"}, "ground_state": {"method": "r²SCAN", "program": "dft", "energy_above_hull_meV_per_atom": 0, "magnetic_order": "none"}, "notes_on_the_results": {"notes": ["By Löwdin's projections, Sn's valence shell holds 1.86 s and 1.45 p electrons, of which the p orbital along the axis of Vzz holds 0.58 electrons, and the two across it 0.43 each on average. These counts move charge from anions to cations, so they compare only between sites with like neighbours, and to about 0.03 electron. In our tests an imbalance of under 0.2 electron followed the gradient poorly. In a few test crystals an s electron was worth about +3.6 mm/s of shift, and a p electron −0.4."]}, "run_times": {"this_property": ["r²SCAN single point with electric field gradients (40 atoms, 54 k-points): 17 s on 16 vCPUs (AMD EPYC).", "r²SCAN single point (40 atoms, 54 k-points): 31 s on 16 vCPUs (AMD EPYC).", "Together these used 13 vCPU-minutes."]}}